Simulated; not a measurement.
{"formula": "K2TlPbBr6", "space_group": "P2_1/c", "property": "Bader charges", "method": {"name": "r²SCAN+rVV10, with Bader's analysis of the density", "program": "our DFT code", "known_error": "In our tests on over 100 crystals, our DFT code's and VASP's mean charges of an element differed by 0.01 e in the median, and by about 0.3 e at most, in perchlorates, where our DFT code's match a calculation with all the electrons."}, "notes": ["A Bader charge is not an oxidation state: in a salt it's usually smaller, and in an alloy it also counts how the atoms share the space.", "Our own script averages the atoms' charges, and gives any maximum of the density on a bond between two like atoms of a non-metal or metalloid to those atoms.", "Electrons between the atoms, as in an electride, count as an atom's unless the density has a maximum there.", "The values leave out spin–orbit coupling."], "caution": "The crystal's structure or ground state is in some doubt; see the notes after the results.", "structure": {"cell": {"a": 7.477, "b": 8.287, "c": 13.307, "beta": 123.55}, "sites": [["K", "4e", 0.2079, 0.0979, 0.7486], ["Tl", "2a", 0, 0, 0], ["Pb", "2d", 0.5, 0, 0.5], ["Br", "4e", 0.1128, 0.1866, 0.4374], ["Br", "4e", 0.2626, 0.6885, 0.4371], ["Br", "4e", 0.3791, 0.0388, 0.249]], "relaxed_in": "r²SCAN+rVV10", "starting_structure": "a calculated one from the Alexandria database"}, "values": {"mean_charges_e": {"K": 0.86, "Tl": 0.86, "Pb": 1.19, "Br": -0.63}, "mean_basin_volumes_Å3": {"K": 22.4, "Tl": 24.9, "Pb": 24.2, "Br": 41.6}}, "ground_state": {"method": "r²SCAN+rVV10", "program": "our DFT code", "energy_above_hull_meV_per_atom": 46, "magnetic_order": "none"}, "notes_on_the_results": {"notes": ["The remaining notes are on the crystal's structure and ground state.", "In our runs, under 1% of the halogen-rich crystals that began from a measured structure were metals without moments. So the real crystal may distort, split its valences or take moments, and have a gap, though HSE06 seldom opened one in such a metal's own structure."]}, "run_times": {"this_property": ["Our DFT code, r²SCAN+rVV10 single point with Bader charges (20 atoms, 140 k-points): 28 s on 16 vCPUs (Intel Xeon)."]}}